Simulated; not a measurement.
{"formula": "ScInTe3", "space_group": "Cmc2_1", "property": "self-trapping of a carrier as a small polaron", "of": {"carrier": "electron"}, "method": {"name": "r²SCAN+rVV10 supercell at one k-point, searched from several distortions in PBEsol, with the carrier's self-interaction avoided by taking its energy from an orbital of the distorted, neutral cell and its forces from a run with a twentieth of it", "program": "VASP 6.6.1, with our DFT code for the permittivities", "known_error": "In 34 cases in oxides and halides, of which only three were free holes, it agreed with measurement on whether a carrier traps itself."}, "notes": ["A starting distortion around a single atom was calculated for Sc and In, and for no other element.", "Only a few of the crystal's bonds and sites were distorted, so a trap elsewhere isn't ruled out.", "The values leave out spin–orbit coupling.", "The remaining notes are on the crystal's structure and ground state.", "Without spin–orbit coupling, a narrow gap in r²SCAN+rVV10 of a compound of Sb, Te, Hg or Tl can be too wide as well as too narrow.", "With spin–orbit coupling a gap in r²SCAN+rVV10 is usually too narrow, so it needn't be nearer the real one than the gap without."], "values": {"trapping_energy_eV": 0.0}, "structure": {"cell": {"a": 4.281, "b": 21.829, "c": 7.065}, "sites": [["Sc", "4a", 0, 0.1675, 0], ["In", "4a", 0, 0.3809, 0.0804], ["Te", "4a", 0, 0.0582, 0.7542], ["Te", "4a", 0, 0.2683, 0.2816], ["Te", "4a", 0, 0.3964, 0.695]], "relaxed_in": "r²SCAN+rVV10", "starting_structure": "a calculated one from the Alexandria database"}, "ground_state": {"method": "r²SCAN+rVV10", "program": "our DFT code", "energy_above_hull_meV_per_atom": 18, "magnetic_order": "none"}, "notes_on_the_results": {"notes": ["The supercell has 50 atoms, and its images lie 11.1 Å apart. In that cell, at one mean-value k-point, away from Γ, VASP relaxed three starting distortions with PBEsol, in which none bound the electron, and then the likeliest of them with r²SCAN+rVV10. In r²SCAN+rVV10, at that k-point, the undistorted cell's lowest empty orbital is 61% on Sc, 21% on In and 17% on Te, counting only what lies within spheres about the atoms, which would miss much of it if it is s-like.", "No self-trapped electron was found. From the likeliest starting structure it spread too far to count as localised in both functionals, even when the forces that it exerts on the atoms were artificially increased. So the trapping energy is given as 0. A large polaron, wider than the cell, isn't ruled out."]}, "run_times": {"this_property": ["Our DFT code, r²SCAN single point, 2 runs (10 atoms): 9 s (36 k-points) and 17 s (120 k-points) on 4 vCPUs (AMD EPYC 9R45).", "Our DFT code, r²SCAN single point with band energies (10 atoms, 60 k-points, bands at 103 k-points): 14 s on 16 vCPUs (AMD EPYC).", "Our DFT code, r²SCAN single point with band energies (10 atoms, 60 k-points, bands at 16 k-points): 17 s on 4 vCPUs (AMD EPYC 9R45).", "Our DFT code, r²SCAN DFPT Γ-point phonons, permittivity and Born charges with their ground state (10 atoms, 60 k-points, 240-point k-mesh for the density and further k-points of its own for the field's response): 16 min on 4 vCPUs (Intel Xeon Platinum 8488C).", "pydefect, finite-size charge corrections: 2 s on 4 vCPUs (AMD EPYC)."]}}